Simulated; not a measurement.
{"formula": "Li2CdGeS4", "space_group": "Pmn2_1", "property": "the gap and the moments in a hybrid functional", "method": {"name": "a hybrid functional, starting from the crystal as relaxed in r²SCAN", "program": "dft", "settings": {"hybrid": "r2SCANh"}, "run_in": "r²SCANh", "as_run": ["The DFT code calculated the crystal as relaxed in r²SCAN, with no atom moved, in r²SCANh, which has 10% exact exchange at every range, with the rest of exchange and correlation from r²SCAN."], "in_general": "Bands and any moments are made self-consistent in the hybrid from the ground state's magnetic order, with atoms held and without spin–orbit coupling. The less a crystal screens, the more exact exchange it needs. In our tests against 125 nonmagnetic solids' measured gaps, HSE06 was mostly nearer where PBE0 gave under 5 eV, which averaged 0.5 too wide. PBE0 was nearer above. Beyond 6.5 eV both fell short. The DFT code gives the levels and the moments, and our own scripts find the band edges among them."}, "notes": ["The DFT code calculated the crystal as relaxed in r²SCAN, with no atom moved, in r²SCANh, which has 10% exact exchange at every range, with the rest of exchange and correlation from r²SCAN."], "values": {"band_gap_by_r²SCANh_in_eV": 3.46}, "structure": {"cell": {"a": 7.775, "b": 6.856, "c": 6.403}, "sites": [["Li", "4b", 0.2462, 0.1703, 0], ["Cd", "2a", 0, 0.3513, 0.4987], ["Ge", "2a", 0, 0.6738, 1.001], ["S", "2a", 0, 0.365, 0.8981], ["S", "2a", 0, 0.6926, 0.3473], ["S", "4b", 0.2289, 0.8319, 0.8797]], "relaxed_in": "r²SCAN", "starting_structure": "a measured one from the Crystallography Open Database"}, "notes_on_the_results": {"notes": ["Band gap (r²SCANh): 3.46 eV, direct, at Γ. r²SCAN's own gap is 2.83 eV, and direct."]}, "run_times": {"this_calculation": ["r²SCANh single point with band energies (16 atoms, 36 k-points, bands at 8 k-points): 22 s on 16 vCPUs (AMD EPYC)."]}}